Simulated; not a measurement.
{"formula": "BaAuScS3", "space_group": "P2_1/m", "property": "phonon spectrum", "method": {"name": "harmonic phonons by finite displacements in r²SCAN", "program": "Our DFT code for the forces and phonopy 4.13 for the interpolation, with our own scripts for the force constants and sums", "known_error": "In our tests of r²SCAN, 11 of 136 crystals with a measured structure had an imaginary mode, and in 7 crystals whose lowest mode was at 20i to 73i cm⁻¹, VASP's lay within 9 cm⁻¹ of it."}, "notes": ["The force constants are from frozen waves at 8 distinct wavevectors, on a superlattice that is at least 7 Å across. The softest waves were calculated again with more k-points.", "The zone's boundary is listed only where a wave doubles the cell.", "A negative frequency is an imaginary one.", "Wavevectors q are in the reciprocal axes of the conventional cell.", "The values leave out spin–orbit coupling.", "The remaining notes are on the crystal's structure and ground state.", "The ground state's two gaps alone don't show whether spin–orbit coupling has inverted the bands."], "caution": "Some of these results are doubtful; see the notes after them.", "values": {"has_imaginary_modes": true, "most_imaginary_frequency_cm-1": -28, "most_imaginary_at": "Γ", "highest_frequency_cm-1": 332, "optical_frequencies_at_gamma_cm-1": [-28, 33, 44, 56, 60, 70, 70, 70, 90, 104, 110, 118, 135, 141, 159, 169, 178, 181, 184, 184, 198, 222, 223, 233, 236, 251, 252, 254, 257, 286, 293, 297, 299], "frequencies_at_zone_boundary_cm-1": {"q = (0, 0, 1/2)": [-21, 31, 32, 39, 43, 47, 58, 59, 62, 71, 84, 86, 103, 106, 115, 127, 146, 165, 170, 175, 182, 184, 186, 212, 220, 227, 234, 236, 243, 251, 260, 270, 288, 299, 299, 332], "q = (1/2, 0, 0)": [-17, 27, 33, 42, 52, 61, 65, 67, 70, 71, 77, 93, 100, 110, 114, 128, 140, 169, 172, 177, 180, 181, 188, 220, 225, 225, 232, 235, 239, 240, 265, 266, 288, 298, 311, 325], "q = (1/2, 0, 1/2)": [-17, 22, 36, 45, 54, 56, 61, 69, 71, 72, 81, 88, 111, 113, 114, 136, 141, 163, 173, 176, 177, 183, 189, 198, 222, 223, 234, 235, 237, 245, 255, 264, 295, 302, 306, 332], "q = (0, 1/2, 0)": [2, 2, 40, 40, 58, 58, 67, 67, 87, 87, 107, 107, 146, 146, 151, 151, 171, 171, 196, 196, 206, 206, 211, 211, 223, 223, 239, 239, 250, 250, 275, 275, 286, 286, 294, 294], "q = (0, 1/2, 1/2)": [4, 4, 43, 43, 57, 57, 65, 65, 86, 86, 106, 106, 149, 149, 151, 151, 166, 166, 200, 200, 202, 202, 212, 212, 222, 222, 241, 241, 250, 250, 277, 277, 281, 281, 298, 298], "q = (1/2, 1/2, 1/2)": [10, 10, 43, 43, 59, 59, 66, 66, 88, 88, 108, 108, 150, 150, 153, 153, 169, 169, 196, 196, 206, 206, 206, 206, 224, 224, 241, 241, 251, 251, 275, 275, 282, 282, 296, 296], "q = (1/2, 1/2, 0)": [10, 10, 39, 39, 60, 60, 66, 66, 88, 88, 114, 114, 147, 147, 151, 151, 165, 165, 199, 199, 202, 202, 210, 210, 222, 222, 247, 247, 249, 249, 273, 273, 282, 282, 296, 296]}, "dispersion_cm-1": {"(ζ, 0, 0)": {"ζ = 0": [-28, 0, 0, 0, 33, 44, 56, 60, 70, 70, 70, 90, 104, 110, 118, 135, 141, 159, 169, 178, 181, 184, 184, 198, 222, 223, 233, 236, 251, 252, 254, 257, 286, 293, 297, 299], "ζ = 1/4*": [-20, 21, 31, 35, 36, 53, 56, 67, 70, 71, 72, 93, 100, 112, 114, 133, 143, 161, 170, 178, 180, 183, 186, 218, 221, 224, 233, 236, 237, 247, 262, 264, 280, 294, 307, 316], "ζ = 1/2": [-17, 27, 33, 42, 52, 61, 65, 67, 70, 71, 77, 93, 100, 110, 114, 128, 140, 169, 172, 177, 180, 181, 188, 220, 225, 225, 232, 235, 239, 240, 265, 266, 288, 298, 311, 325]}, "(0, ζ, 0)": {"ζ = 0": [-28, 0, 0, 0, 33, 44, 56, 60, 70, 70, 70, 90, 104, 110, 118, 135, 141, 159, 169, 178, 181, 184, 184, 198, 222, 223, 233, 236, 251, 252, 254, 257, 286, 293, 297, 299], "ζ = 1/4*": [-29, 30, 36, 37, 51, 61, 63, 69, 79, 87, 94, 94, 113, 136, 140, 156, 162, 177, 178, 180, 194, 197, 204, 222, 224, 230, 236, 239, 248, 255, 262, 265, 272, 273, 288, 292], "ζ = 1/2": [2, 2, 40, 40, 58, 58, 67, 67, 87, 87, 107, 107, 146, 146, 151, 151, 171, 171, 196, 196, 206, 206, 211, 211, 223, 223, 239, 239, 250, 250, 275, 275, 286, 286, 294, 294]}, "(0, 0, ζ)": {"ζ = 0": [-28, 0, 0, 0, 33, 44, 56, 60, 70, 70, 70, 90, 104, 110, 118, 135, 141, 159, 169, 178, 181, 184, 184, 198, 222, 223, 233, 236, 251, 252, 254, 257, 286, 293, 297, 299], "ζ = 1/4*": [-23, 19, 25, 35, 36, 40, 56, 58, 67, 71, 77, 86, 103, 113, 116, 132, 142, 162, 169, 176, 182, 182, 186, 211, 221, 225, 234, 235, 241, 251, 257, 266, 285, 294, 300, 318], "ζ = 1/2": [-21, 31, 32, 39, 43, 47, 58, 59, 62, 71, 84, 86, 103, 106, 115, 127, 146, 165, 170, 175, 182, 184, 186, 212, 220, 227, 234, 236, 243, 251, 260, 270, 288, 299, 299, 332]}}, "density_of_states": {"bin_width_cm-1": 20, "percent_of_modes": [1, 6, 7, 9, 7, 4, 3, 6, 8, 7, 6, 9, 9, 7, 6, 2, 0], "percent_imaginary": 2.8}, "mean_frequency_cm-1": null, "zero_point_energy_meV_per_atom": null, "vibrational_entropy_J_per_K_mol_atoms": null, "isochoric_heat_capacity_J_per_K_mol_atoms": null}, "structure": {"cell": {"a": 8.078, "b": 3.964, "c": 9.141, "beta": 107.84}, "sites": [["Ba", "2e", 0.2206, 0.25, 0.2515], ["Au", "2e", 0.1189, 0.25, 0.5879], ["Sc", "2e", 0.6764, 0.25, 0.1566], ["S", "2e", 0.1093, 0.25, 0.8617], ["S", "2e", 0.5473, 0.25, 0.863], ["S", "2e", 0.7112, 0.25, 0.4526]], "relaxed_in": "r²SCAN", "starting_structure": "a calculated one from the Open Quantum Materials Database"}, "ground_state": {"method": "r²SCAN", "program": "our DFT code", "energy_above_hull_meV_per_atom": 102, "magnetic_order": "none"}, "notes_on_the_results": {"notes": ["With so small a gap the electrons are smeared by 0.15 eV, as a metal's are, which can put some of them across it.", "The band gap in r²SCAN is too small for Born charges, so the LO–TO splitting is left out near Γ, and the top of each band of modes may be too low. So may the highest frequency, and any gap between the bands may be too wide or not be real.", "There are imaginary modes at 4 of the 8 wavevectors that were calculated. The lowest calculated mode is 28i cm⁻¹ at Γ. It has 57% of its kinetic energy on Au, 19% on Ba and 18% on S, and moves the atoms mostly along b. So the crystal would distort at 0 K, unless zero-point motion prevents it. Heat can make such a structure stable, which harmonic phonons can't show.", "The sums over the modes don't count as values, since they need every mode to be real. With every imaginary mode, which is 2.8% of all, taken as a real one of the same size, the sums over the zone give a mean frequency of 163 cm⁻¹, a zero-point energy of 30.4 meV per atom, and at 298 K an entropy of 36.9 and a heat capacity of 23.4 J/(K·mol of atoms).", "The dispersion's lines are in the reciprocal axes of the conventional cell, and run from Γ up to the wave that doubles the primitive cell. A point with * is interpolated, which is least sure for the lowest branches, and can make a real mode imaginary. On a superlattice under 10 Å across, a low mode with * can be off by half or more, as one was in our test of HfVGe. A mode with * that lies below the lowest calculated one may be the interpolation's own error. Without the LO–TO splitting, its longitudinal modes may be too low at ζ = 0, and any interpolated point is less sure.", "The remaining notes are on the crystal's structure and ground state.", "In r²SCAN, a gap as narrow as this crystal's is often half the real one, or less."]}, "run_times": {"this_property": ["Our DFT code, r²SCAN single point, 194 runs: from 12 s (12 atoms, 256 k-points) to 2.0 min (24 atoms, 256 k-points) on 16 vCPUs, summing to 3.0 h.", "phonopy, phonon spectrum and thermal properties from given force constants (12 atoms): 3 s on 4 vCPUs (AMD EPYC).", "phonopy, phonon density of states from given force constants (12 atoms): 2 s on 4 vCPUs (AMD EPYC).", "phonopy, phonon dispersion from given force constants (12 atoms): 2 s on 4 vCPUs (AMD EPYC).", "Together these used 48 vCPU-hours."]}}